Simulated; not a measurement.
{"formula": "CsK2BO3", "space_group": "Pmmn", "property": "effective masses", "method": {"name": "r²SCAN without spin–orbit coupling or phonons, as the bare bands' conductivity masses, averaged over each edge's carriers at 300 K", "program": "The DFT code and BoltzTraP2 26.3.1", "known_error": "We have no test on bands as narrow as its holes', whose masses depend strongly on the functional, and whose real carriers often hop as small polarons, while in our tests the electrons' masses of 12 semiconductors were 8% off HSE06's."}, "notes": ["A carrier's mass is the harmonic mean over directions.", "The distance to the next band is the least at one k-point, among the states within 0.1 eV of the edge.", "Coordinates of k are in the reciprocal axes of the conventional cell.", "The remaining notes are on the crystal's structure and ground state.", "The gap in r²SCAN is typically 20 to 30% too narrow, by our tests."], "structure": {"origin_choice": 2, "cell": {"a": 6.128, "b": 6.764, "c": 6.175}, "sites": [["Cs", "2a", 0.25, 0.25, 0.0913], ["K", "4e", 0.25, 0.5198, 0.6276], ["B", "2b", 0.25, 0.75, 0.1955], ["O", "2b", 0.25, 0.75, 0.9713], ["O", "4f", 0.5541, 0.25, 0.6883]], "relaxed_in": "r²SCAN", "starting_structure": "a calculated one, made by putting other elements into a structure from the Materials Project or the Crystallography Open Database and relaxing it with the learned potential PET-OMat"}, "values": {"electron_mass_mₑ": 0.48, "electron_masses_by_direction_mₑ": {"along b": 0.4, "along c": 0.51, "along a": 0.54}, "electron_density_of_states_mass_mₑ": 0.47, "effective_density_of_conduction_states_at_300_K_per_cm3": 8.1e+18, "conduction_bottom_at": "Γ", "distance_to_the_next_conduction_band_eV": 1.27, "hole_mass_mₑ": 4.8, "hole_masses_by_direction_mₑ": {"along a": 2.6, "along c": 8.4, "along b": 8.6}, "hole_density_of_states_mass_mₑ": 4.6, "effective_density_of_valence_states_at_300_K_per_cm3": 2.5e+20, "valence_top_at": "zone-boundary point k = (0, 0, 0.5)", "distance_to_the_next_valence_band_eV": 0.02}, "ground_state": {"method": "r²SCAN", "program": "dft", "energy_above_hull_meV_per_atom": 0, "magnetic_order": "none"}, "run_times": {"this_property": ["r²SCAN single point with band energies, 2 runs (14 atoms, 36 k-points): 13 s (bands at 35 k-points) and 19 s (bands at 45 k-points) on 4 vCPUs (Intel Xeon).", "r²SCAN single point with band energies, 4 runs (14 atoms, 36 k-points): from 9 s (bands at 92 k-points) to 19 s (bands at 320 k-points) on 16 vCPUs (Intel Xeon), summing to 53 s.", "BoltzTraP2, band interpolation and Boltzmann transport (14 atoms, 3 bands, 304 irreducible k-points): 8 s on 4 vCPUs (AMD EPYC).", "Together these used 17 vCPU-minutes."]}}